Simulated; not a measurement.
{"formula": "RbYVCl6", "space_group": "P-31c", "property": "magnetic ordering temperature, exchange couplings and magnons", "method": {"name": "r²SCAN+U+rVV10 (U = 1 eV on V) fit to collinear orders' energies, with a classical Monte Carlo", "program": "The DFT code and UppASD 6.0.2", "known_error": "On oxides and fluorides with a U it was mostly too low, and came within a quarter of the measured ordering temperature for 7 of 9 in our first test but only 1 of 11 in a second, where it gave 0.1 to 2 times the measured one, and it was far too high for a ferromagnetic iodide."}, "notes": ["These values belong to the calculated collinear order, which may well not be the real one, and another order would have others.", "The couplings are from the energies of collinear orders, with the relaxed crystal held. 9 runs were made, in cells of up to 36 atoms. The k-meshes have 8 to 32 points.", "The model leaves out anisotropy, which can hold a collinear order against a small gain.", "The Curie–Weiss temperature is much rougher than an ordering temperature, and can have the wrong sign where couplings compete.", "A coupling's neighbours are the number of such pairs that an atom of its first site has, on average.", "With the same couplings, quantum spins S would have mean-field and Curie–Weiss temperatures (S + 1)/S times as large as these classical ones.", "With a U the couplings and magnons may still be too strong. Classical spins order too low, which can hide that in the temperature.", "The remaining notes are on the crystal's structure and ground state.", "In our tests on five chlorides and bromides, the gap in r²SCAN with a U was up to 1.5 eV too narrow.", "r²SCAN+U+rVV10 can choose the wrong magnetic order, or give one to a crystal that really has none."], "caution": "The crystal's structure or ground state is in some doubt; see the notes after the results.", "structure": {"cell": {"a": 6.624, "c": 14.452}, "sites": [["Rb", "2b", 0, 0, 0], ["Y", "2c", "1/3", "2/3", 0.25], ["V", "2d", "2/3", "1/3", 0.25], ["Cl", "12i", 0.0155, 0.3728, 0.6484]], "relaxed_in": "r²SCAN+U+rVV10 (U = 1 eV on V)", "starting_structure": "a calculated one from the Alexandria database"}, "values": {"curie_temperature_K": null, "mean_field_temperature_K": null, "curie_weiss_temperature_K": 0.96, "model_keeps_the_order": false, "magnon_bandwidth_meV": null, "mean_spins_with_what_they_induce_μB": {"V": 3.0}, "chief_couplings": [{"pair": "V–V", "distance_Å": 6.62, "neighbours": 6, "J_meV": 0.04}, {"pair": "V–V", "distance_Å": 8.18, "neighbours": 6, "J_meV": 0.0}]}, "ground_state": {"method": "r²SCAN+U+rVV10", "program": "dft", "energy_above_hull_meV_per_atom": 37, "magnetic_order": "ferromagnetic", "kind_of_order_is_decided_in_this_method": false}, "notes_on_the_results": {"notes": ["They are fitted to E = −Σ J e·e over pairs of unit vectors, so a positive J favours parallel spins. There are 2 couplings, out to 8.2 Å, which take in those of longer bonds. The fit misses the energies by 0.00 meV per spin, where those energies span 0.18 meV per spin.", "All of one atom's couplings add up to: V +0.25 meV.", "Cooled in UppASD, the model ends in another collinear order, 0.01 meV per spin below this order. That gain is 9.2% of the cooled state's energy. In that state the V–V pairs at 8.18 Å that are parallel in this order have a mean cosine of −1.00.", "In a classical Monte Carlo (UppASD) the cooled state orders at 0.68 K, against 1.1 K in mean field. Since that state isn't the collinear order that was calculated, neither of its temperatures is given as a value.", "The remaining notes are on the crystal's structure and ground state.", "The magnetic order is undecided, since the lowest states are too close to rank with confidence."]}, "run_times": {"this_property": ["r²SCAN+U+rVV10 single point, 2 runs (18 atoms, 32 k-points, spin-polarised): 34 to 40 s each on 4 vCPUs (Intel Xeon).", "r²SCAN+U+rVV10 single point, 7 runs (36 atoms, spin-polarised): from 21 s (8 k-points) to 41 s (12 k-points) on 16 vCPUs (Intel Xeon), summing to 3.6 min.", "UppASD, classical Heisenberg Monte Carlo temperature scan with the model's ground state (2 spins and 12 couplings per cell, supercells of some thousands of spins): 34 s on 16 vCPUs (AMD EPYC).", "Together these used 72 vCPU-minutes."]}}